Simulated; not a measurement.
{"formula": "CrSi4O10", "space_group": "P-1", "property": "magnetic ground state among collinear orders", "method": {"name": "r²SCAN+U (U = 1 eV on Cr)", "program": "dft", "known_error": "On oxides and halides with a U in our tests, it told rightly whether a magnet has a net moment or is an antiferromagnet in 158 of 184, missed measured ordered moments by 0.3 μB on average, and gave an order to 10 of 11 that really have none. Its competing phases and elements may have used any of our builds. Put on one zero, their energies agreed within 0.13 meV per atom in nine of ten, but about one magnetic run in fifty ended in another state."}, "notes": ["The moments are spins alone, and a site's is that within a sphere whose radius is about 0.4 of its atom's shortest bond.", "A label such as O9 counts that element's sites, in the structure's order.", "In our tests on oxides, the gap in r²SCAN with a U missed measured ones by 0.5 eV on average, and was about as often too wide as too narrow."], "caution": "Some of these results are doubtful; see the notes after them.", "structure": {"cell": {"a": 7.128, "b": 8.086, "c": 9.506, "alpha": 109, "beta": 102.5, "gamma": 108.19}, "sites": [["Cr", "2i", 0.2195, 0.1769, 0.0865], ["Si", "2i", 0.0985, 0.8991, 0.2625], ["Si", "2i", 0.2709, 0.6011, 0.2513], ["Si", "2i", 0.3318, 0.1194, 0.7721], ["Si", "2i", 0.4737, 0.7994, 0.611], ["O", "2i", 0.0684, 0.9657, 0.1141], ["O", "2i", 0.1039, 0.1105, 0.6863], ["O", "2i", 0.106, 0.6918, 0.2054], ["O", "2i", 0.1519, 0.3742, 0.1317], ["O", "2i", 0.3189, 0.055, 0.4036], ["O", "2i", 0.3236, 0.6352, 0.4352], ["O", "2i", 0.3456, 0.9207, 0.6803], ["O", "2i", 0.3591, 0.1517, 0.9559], ["O", "2i", 0.4451, 0.287, 0.2709], ["O", "2i", 0.4843, 0.6996, 0.2217]], "relaxed_in": "r²SCAN+U (U = 1 eV on Cr)", "starting_structure": "a calculated one from the Alexandria database"}, "values": {"magnetic_order": "ferromagnetic", "kind_of_order_is_decided_in_this_method": false, "net_moment_μB_per_formula_unit": 2.0, "magnetisation_T": 0.1, "site_moments_μB": {"Cr": 1.57, "O9": 0.04}, "list_of_orders": [{"order": "parallel spins", "energy_meV_per_magnetic_atom": 0}, {"order": "spins opposed in none of the Cr–Cr pairs at 3.13 Å, none at 5.81 Å, none at 6.43 Å and all at 7.19 Å", "energy_meV_per_magnetic_atom": 0.0}, {"order": "spins opposed in none of the Cr–Cr pairs at 3.13 Å, all at 5.81 Å, none at 6.43 Å and all at 7.19 Å", "energy_meV_per_magnetic_atom": 0.1}, {"order": "spins opposed in none of the Cr–Cr pairs at 3.13 Å, all at 5.81 Å, all at 6.43 Å and all at 7.19 Å", "energy_meV_per_magnetic_atom": 0.1}, {"order": "spins opposed in all of the Cr–Cr pairs at 3.13 Å, none at 5.81 Å, none at 6.43 Å and none at 7.19 Å", "energy_meV_per_magnetic_atom": 7.5}]}, "ground_state": {"method": "r²SCAN+U", "program": "dft", "energy_above_hull_meV_per_atom": 95}, "notes_on_the_results": {"notes": ["By their coarse meshes of k-points, the list's energies can be several meV off.", "The magnetic order is undecided, since the lowest states are too close to rank with confidence. One of them has opposed spins and no net moment, and the values are for another.", "This is the lowest state found from 18 collinear starts. The list's distances and energies, per Cr, are from rougher runs with fewer k-points, on the structure relaxed from parallel spins. With the full k-points, and relaxed only where that promised a gain, the best other state lies within 0.1 meV per Cr of it. The list leaves out further states, from +0.1 up.", "The electrons with a U may settle in several states, and this is the lowest that a search found in this cell."]}}